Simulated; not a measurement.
{"formula": "La2AgAu3Sn4", "space_group": "P-4m2", "property": "plasma frequency and Fermi velocity", "method": {"name": "r²SCAN", "program": "The DFT code and BoltzTraP2 26.3.1", "known_error": "In our tests on 28 metals, its plasma frequencies missed the measured ones by 13% in the median and were mostly too high, most of all in the magnets Fe and FeSn, at 1.7 and 2.6 times the measured."}, "notes": ["BoltzTraP2 interpolated the bands from 3696 irreducible k-points. The sums over the Fermi surface are at 300 K, without spin–orbit coupling. The plasma frequency is Drude's, unscreened. All electrons are taken to have one mean free path λ, which isn't calculated. Correlations that make electrons heavier are left out."], "structure": {"cell": {"a": 4.619, "c": 11.468}, "sites": [["La", "2g", 0, 0.5, 0.2387], ["Ag", "1a", 0, 0, 0], ["Au", "1b", 0.5, 0.5, 0], ["Au", "2g", 0, 0.5, 0.6378], ["Sn", "1c", 0.5, 0.5, 0.5], ["Sn", "1d", 0, 0, 0.5], ["Sn", "2g", 0, 0.5, 0.8686]], "relaxed_in": "r²SCAN", "starting_structure": "a calculated one from the Alexandria database"}, "values": {"plasma_frequency_eV": 4.01, "rms_fermi_velocity_1e5_m_per_s": 5.96, "resistivity_times_mean_free_path_1e-16_ohm_m2": 19.7, "lowest_plasma_frequency_eV": 3.18, "highest_plasma_frequency_eV": 4.37, "resistivity_times_mean_free_path_along_best_axis_1e-16_ohm_m2": 16.8, "resistivity_times_mean_free_path_along_worst_axis_1e-16_ohm_m2": 29.8}, "ground_state": {"method": "r²SCAN", "program": "dft", "energy_above_hull_meV_per_atom": 1, "magnetic_order": "none"}, "notes_on_the_results": {"notes": ["The plasma frequency is 4.37 eV in the ab plane and 3.18 along c, with a root mean square of 4.01. On their own k-mesh, these sums have 0.42 states per eV and atom at the Fermi level.", "The resistivity times λ is 16.8 × 10⁻¹⁶ Ω m² in the ab plane and 29.8 along c, with a harmonic mean of 19.7."]}, "run_times": {"this_property": ["r²SCAN single point with band energies (10 atoms, 196 k-points, bands at 40 k-points): 42 s on 4 vCPUs (AMD EPYC).", "r²SCAN single point with band energies, 12 runs (10 atoms, 196 k-points): from 13 s (bands at 92 k-points) to 76 s (bands at 1,232 k-points) on 16 vCPUs, summing to 9.2 min.", "BoltzTraP2, band interpolation and Boltzmann transport, 5 runs (10 atoms, 4 bands): from 5 s (40 irreducible k-points) to 12 s (1,350 irreducible k-points) on 4 vCPUs (AMD EPYC), summing to 33 s.", "BoltzTraP2, band interpolation and Boltzmann transport (10 atoms, 4 bands, 3,696 irreducible k-points): 74 s on 32 vCPUs (AMD EPYC).", "Together these used 3.2 vCPU-hours."]}}